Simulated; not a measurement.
{"formula": "Zr2NiC", "space_group": "Cmcm", "property": "optical response and colour of a metal", "method": {"name": "r²SCAN", "program": "dft", "known_error": "In our tests on 21 metals, its reflectance near 633 nm missed the measured one by 4 percentage points in the median, but by 19 to 28 in copper, TiN and AuAl₂, and in an earlier test by 38 in VN."}, "notes": ["The spectrum is that of independent particles, without local fields or spin–orbit coupling. The free electrons' damping isn't calculated, but taken as 0.1 eV. The transitions between bands are smeared by 0.1 eV, and their lifetimes, which would smooth peaks and dips, are left out.", "A reflectance is a flat surface's at normal incidence, and the colour is that of its mirror reflection in daylight. They and ε are means over polarisations. The film is free-standing and has that mean ε, and the sunlight is AM1.5G. The sphere is far smaller than the wavelength, and a value for a range is a mean over photon energy.", "The lowest plasmon is taken as the first energy at which ε₁ rises through zero with an ε₂ under 2, or under 5 if that zero is sharp. The strongest peak of energy loss can lie far higher. Over 8 eV ε₁ often grazes zero, so the plasmon can be many eV wide, and another zero could have counted. Its energy hasn't been tested against measurement."], "structure": {"cell": {"a": 3.389, "b": 20.487, "c": 3.443}, "sites": [["Zr", "4c", 0, 0.0818, 0.25], ["Zr", "4c", 0, 0.3039, 0.25], ["Ni", "4c", 0, 0.4589, 0.25], ["C", "4c", 0, 0.1925, 0.25]], "relaxed_in": "r²SCAN", "starting_structure": "a calculated one from the Alexandria database"}, "values": {"unscreened_plasma_energy_of_free_electrons_eV": 4.0, "least_unscreened_plasma_energy_over_polarisations_eV": 2.34, "polarisation_of_plasmon_and_onset": "along c", "lowest_plasmon_eV": 16.88, "interband_onset_eV": null, "reflectance_percent": {"450 nm": 49, "550 nm": 52, "633 nm": 50, "650 nm": 50}, "permittivity_at_633_nm": {"ε1": 7.4, "ε2": 20}, "interband_ε2": {"0.5 eV": 36, "0.75 eV": 25, "1 eV": 18, "1.25 eV": 18, "1.5 eV": 17, "2 eV": 20, "3 eV": 13, "5 eV": 8.4}, "colour_CIELAB": {"L*": 77, "a*": -3, "b*": 2, "C*": 3}, "sunlight_absorbed_by_an_opaque_piece_percent": 48, "daylight_through_a_10_nm_film_percent": 22, "width_of_hyperbolic_range_eV": 0.0, "absorption_of_a_small_sphere_in_water_um2_per_um3": {"400 to 700 nm": 14, "700 to 1350 nm": 5.7}, "mean_interband_ε2_from_800_to_2500_nm": 22}, "ground_state": {"method": "r²SCAN", "program": "dft", "energy_above_hull_meV_per_atom": 37, "magnetic_order": "none"}, "notes_on_the_results": {"notes": ["The free electrons' plasma energy is 4.00 eV (4.5 along a, 2.3 along b and 4.8 along c). The plasmon is given for light polarised along c, where the crystal conducts best. That polarisation's ε₁ first rises through zero at 1.56 eV, but with an ε₂ of 19 that is too damped to count as a plasmon. The lowest zero that is sharp, or has little loss, is the plasmon at 16.88 eV.", "Up to 8 eV, the mean ε₂ of the transitions between bands has a local peak of 21 at 2.2 eV. For light polarised along c, the ε₂ of the transitions between bands is already over 1 at 0.3 eV, the lowest energy that is looked at, so no onset is given. A clear window, in which it stays under 1 just above the plasmon, is looked for only where the plasmon lies under 5 eV.", "At 633 nm, depending on the polarisation, it reflects 53% along a, 50% along b and 46% along c, a contrast of 7 points.", "The absorption of a small sphere of it in water has no strong, clear peak between 0.5 and 5 eV, but rises to 55 μm² per μm³ by 5 eV. The sphere's plasmon needs ε₁ near −3.5 and a small ε₂.", "From 4.34 eV to 6.66 eV, ε₁ is negative for one polarisation and positive for another, and that is the widest of several such stretches. But to count as hyperbolic it has to be larger in size than ε₂ in both, and no such range is 0.05 eV wide. Within that stretch it comes nearest at 5.44 eV, where ε is −2.3 + 8.0i along a, 2.1 + 7.3i along b and −1.1 + 7.8i along c."]}, "run_times": {"this_property": ["r²SCAN single point with independent-particle optics (8 atoms, 640 k-points, 320-point k-mesh for the optics, 115 bands, k·p interpolation between the k-points): 91 s on 4 vCPUs (AMD EPYC)."]}}